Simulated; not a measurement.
{"fragment": "H", "formula": "H", "covered_by": "O*, 18 in the cell, or 13.3 a nm²", "face": "Ru(10-15)", "about": "Part of a network of reactions for the thermal atomic layer deposition of Ru on itself. The slab was cut from the crystal at rev-vdW-DF2's lattice (a = 2.711, c = 4.276 Å), and is 7.2 Å thick, with its lowest 50% of atoms held. It has narrow (0001) terraces, between steps of both close-packed sorts. In rev-vdW-DF2's tests of this slab with Cl, CO and an adatom, a finer k-mesh than the energies' moved an energy of adsorption by up to 0.01 eV (0.6%), a wider cell (where the site was the same) by 0.01 eV (0.6%), and more held layers by 0.13 eV (7.0%), where the percentages are of those energies' mean size.", "method": "Plane-wave PAW DFT in our DFT code. rev-vdW-DF2 made the structures and vibrations, from starts that learned potentials proposed, and r²SCAN+rVV10, optB88-vdW and RPBE are single points on those structures. optB88-vdW is close kin to rev-vdW-DF2, so their agreement shows little. RPBE has no dispersion, so it binds large fragments too weakly, to the slab and to each other. A star marks what is adsorbed. Energies are electronic, with no zero-point energy unless they say so. PET-MAD ran with D3 dispersion. The slab is Ru80, with its lowest 40 atoms held, in a cell of 1.35 nm² by 22.5 Å, with a dipole correction. Its k-mesh is 2×2 shifted for structures and 3×3 for energies, which are extrapolated from a Gaussian smearing of 0.2 eV. Each energy had a search for lower electronic states. rev-vdW-DF2's also tested for a magnet, and the other methods have spin only where it found one. In a bond or a structure the slab's atoms are marked (s) and the layer's (l), and z is from the slab's highest atom under the layer alone. Atoms count as bonded within 1.22 times the sum of their covalent radii plus 0.1 Å, and hollows of different stacking aren't told apart. Wavenumbers are with the slab held still, so by the reduced mass the stretch of a bond to one of its atoms is too low, by up to about half where that atom is much the lighter. The layer is held still too, so the stretch of a heavy atom's bond to one of its light atoms can be several times too low. The layer's copies are spectators, and whatever the equation names is added to them. Every structure has that same count, which stay whole on the slab but are arranged anew, and its energy is taken against the layer alone, as its own search arranged it, which needn't be the lowest way. What is added can squeeze the spectators into the rest of a small cell, which can cost more than on a wide face at this coverage. Only a metal atom that is added, bare or in a complex, may bond to spectators, and not if one of its ligands is their like. Any other bond to one counts as another species, and so as another step. Whether such a layer would form, or last at a process's temperature, isn't tested here.", "the_layer_alone_in_rev-vdW-DF2": {"copies_by_their_bonds": {"O to 3 Ru": 13, "O to 2 Ru": 5}}, "known_errors": ["Against 9 binding energies of H, O and small molecules on Ru, Rh and Ir, derived from measurements, the mean absolute error was 0.33 eV (29% of the mean size) in rev-vdW-DF2, 0.49 (43%) in r²SCAN+rVV10, 0.33 (29%) in optB88-vdW and 0.29 (25%) in RPBE. In rev-vdW-DF2, all of them were too strong. RPBE's error is mostly that of NH₃ and two alkanes, which it binds too weakly or not at all. In rev-vdW-DF2, 7 differences between them of over 0.2 eV (0.61 on average) were 25% off, and 100% had the right sign. So rev-vdW-DF2 missed our pass mark (0.2 eV and 25%, with differences under 50% off and 85% right in sign). Trends between faces are barely tested. No measured case had a halogen, a precursor or a large ligand, or was on Mo or a compound.", "That check is of clean faces. Among spectators only two values were checked, water's binding among O on Ru and CO's barrier to burning among O on Rh (with 0.44 of a layer, against the measured 0.5), and the mean absolute error was 0.18 eV (20% of the mean size) in rev-vdW-DF2, 0.33 (37%) in r²SCAN+rVV10, 0.18 (21%) in optB88-vdW and 0.27 (30%) in RPBE. These are too few for a pass.", "A lower arrangement may exist. A fragment that is no step's reactant has seldom had such a start.", "Of 161 random states and tops on covered faces, a search twice as long from another seed found one lower by over 0.1 eV for 29 (18%), by 1.12 eV at most, and only a higher one for 25. It found one for 1 of the 2 that had none.", "In 14 random cases with no spin in the narrower cells, VASP's r²SCAN+rVV10 gave the saddles' heights over their two ends within 0.008 eV of this program's on average (1.0% of their mean size), and 0.04 eV at worst."], "search": "The learned potential PET-MAD relaxed 64 starts, and then 32 changes to the lowest. Some were set aside, as it bonded to a spectator (8 starts). Another learned potential relaxed the lowest again. DFT relaxed 5 of the proposed structures.", "reaction": "0.5 H2(g) → H*", "its_energy_eV": {"covered": {"rev-vdW-DF2": 0.29, "r²SCAN+rVV10": 0.17, "optB88-vdW": 0.31, "RPBE": 0.54, "range": "0.37 eV, 113% of their mean size (0.14 eV without RPBE)", "signs": "agree"}, "clean": {"rev-vdW-DF2": -0.64, "r²SCAN+rVV10": -0.76, "optB88-vdW": -0.61, "RPBE": -0.53}}, "rise_from_the_clean_face_eV": {"rev-vdW-DF2": 0.94, "r²SCAN+rVV10": 0.92, "optB88-vdW": 0.92, "RPBE": 1.06, "range": "0.14 eV, 15% of their mean size (0.02 eV without RPBE)", "signs": "agree"}, "in_rev-vdW-DF2": {"bonded": "H to 2 Ru", "bonded_on_the_clean_face": "H to 2 Ru", "bonds_to_the_slab_Å": {"H1–Ru(s)": [1.74, 1.83]}, "bader_charge_e": -0.15, "work_function_eV": {"the_layer_alone": 6.83, "with_it": 6.71}, "wavenumbers_cm-1": "518 1021 1458", "to_the_nearest_spectators_Å": ["H1–O(l) 2.55", "H1–O(l) 2.58", "H1–O(l) 2.59"], "structure_Å": "H1 0.00 0.00 1.04; Ru(s) 0.49 -1.24 -0.07; Ru(s) 0.25 1.39 -0.13; O(l) -0.24 2.54 1.21; O(l) -2.27 -0.24 -0.18; O(l) 2.34 -0.99 0.53"}, "run_times": ["a search for a fragment's layers with the learned potential PET-MAD (112 atoms): 3,385 s on 16 vCPUs (AMD EPYC).", "anneals by molecular dynamics, and relaxations with a learned potential, and not DFT (98 atoms): 121 s on one shared H100.", "relaxations with a learned potential, and not DFT, 2 runs (98 to 99 atoms): 1 to 2 s each on one shared H100.", "rev-vdW-DF2 relaxation of a slab in our DFT code, 10 runs (98 to 99 atoms): 94 to 182 s each on 16 vCPUs (AMD EPYC, Intel Xeon).", "rev-vdW-DF2 single point on a slab in our DFT code, with a search for lower electronic states, 3 runs (98 to 99 atoms): 33 to 735 s each on 16 vCPUs (AMD EPYC).", "a search for a fragment's poses with the learned potential PET-MAD (81 atoms): 66 s on 16 vCPUs (AMD EPYC).", "a search for a fragment's poses among spectators with the learned potential PET-MAD (99 atoms): 364 s on 16 vCPUs (Intel Xeon).", "r²SCAN+rVV10 single point on a slab in our DFT code, with a search for lower electronic states, 2 runs (98 to 99 atoms): 243 to 345 s each on 16 vCPUs (AMD EPYC).", "optB88-vdW single point on a slab in our DFT code, with a search for lower electronic states, 2 runs (98 to 99 atoms): 83 to 114 s each on 16 vCPUs (AMD EPYC, Intel Xeon).", "RPBE single point on a slab in our DFT code, with a search for lower electronic states, 2 runs (98 to 99 atoms): 91 s each on 16 vCPUs (AMD EPYC).", "rev-vdW-DF2 force constants of an adsorbate by finite differences in our DFT code (99 atoms): 144 s on 16 vCPUs (AMD EPYC)."]}